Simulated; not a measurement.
{"material": "amorphous In₁₀S₇₁Se₁₉", "nominal_atomic_percent": {"In": 10.0, "S": 71.0, "Se": 19.0}, "how_its_cells_were_made": "A learned potential (a NEP) cooled 6 melts of about 100 atoms (starting temperature 1200 K) at 0.7 K/ps, under 0.3 GPa, and another, PET-MAD, annealed them. VASP, in r²SCAN+rVV10 without spin, then relaxed each glass's atoms and volume at 0 K. The melts were cooled under a load, which was chosen to bring six trial glasses near their measured densities. So fast a quench leaves more disorder than a real glass has, and the composition may really crystallise or unmix.", "cell": "Number 6 of 6. One cell's values scatter about the glass's.", "atoms_in_the_cell": {"In": 10, "S": 71, "Se": 19}, "structure": {"method": "A learned potential's quench, last relaxed in r²SCAN+rVV10 by our DFT code.", "cubic_cell_side_angstrom": 14.079, "positions_angstrom": {"In": [[3.06, 2.35, 1.09], [3.7, 7.04, 3.13], [12.15, 3.11, 4.23], [13.84, 6.61, 3.1], [1.95, 10.13, 2.09], [5.12, 3.25, 3.65], [1.51, 3.61, 4.17], [13.46, 3.22, 0.78], [4.67, 12.58, 2.36], [0.67, 0.11, 2.91]], "S": [[11.36, 3.1, 1.94], [10.76, 9.25, 12.6], [5.16, 10.35, 8.91], [6.3, 13.05, 4.14], [12.09, 3.81, 8.01], [7.33, 6.67, 1.7], [1.55, 8.26, 3.73], [7.46, 12.04, 0.6], [1.51, 3.02, 9.32], [10.6, 12.98, 12.22], [7.59, 0.12, 3.05], [0.15, 10.69, 0.62], [1.49, 13.85, 9.77], [12.33, 5.21, 9.46], [0.92, 5.03, 12.22], [0.57, 12.22, 6.91], [10.54, 2.71, 10.7], [8.17, 5.01, 0.63], [4.98, 7.39, 7.22], [13.84, 9.86, 10.79], [3.63, 11.16, 13.33], [9.1, 3.84, 10.04], [5.33, 11.38, 7.07], [8.58, 12.6, 7.61], [10.44, 4.53, 6.91], [3.94, 12.84, 7.1], [8.02, 5.35, 12.73], [6.18, 4.84, 11.94], [8.42, 5.96, 4.8], [11.72, 12.51, 10.6], [11.29, 13.87, 3.84], [0.04, 1.62, 4.81], [4.44, 0.1, 0.33], [4.31, 5.81, 8.3], [2.03, 12.4, 12.97], [2.36, 8.01, 13.79], [10.68, 7.95, 11.0], [3.34, 9.28, 12.49], [8.16, 0.71, 9.98], [0.89, 1.16, 0.63], [13.6, 5.05, 5.05], [1.11, 4.66, 1.86], [9.14, 12.72, 5.71], [9.6, 0.01, 8.68], [7.47, 2.45, 9.33], [0.31, 1.4, 10.02], [4.75, 2.27, 6.87], [7.06, 7.28, 7.55], [5.56, 6.8, 11.28], [12.5, 13.01, 2.49], [6.89, 5.72, 3.44], [8.65, 9.88, 9.31], [12.72, 8.72, 6.04], [7.24, 13.35, 13.09], [3.21, 2.94, 10.35], [13.3, 11.56, 11.69], [7.98, 7.73, 5.81], [13.72, 11.93, 5.18], [5.09, 3.71, 1.23], [6.3, 0.9, 13.9], [8.76, 12.89, 1.95], [13.33, 3.87, 12.48], [8.76, 8.04, 10.3], [4.55, 10.03, 1.8], [10.89, 6.76, 0.89], [10.1, 2.17, 12.78], [11.41, 0.67, 13.03], [8.15, 11.27, 10.64], [3.15, 1.66, 3.53], [12.1, 8.31, 7.91], [3.88, 6.53, 10.22]], "Se": [[10.12, 2.7, 5.76], [10.3, 9.2, 3.47], [11.46, 7.54, 4.56], [13.61, 6.87, 8.76], [3.59, 5.1, 4.89], [2.35, 12.3, 3.6], [6.6, 2.53, 5.63], [1.32, 10.15, 7.44], [12.8, 7.91, 0.93], [12.35, 10.03, 2.07], [11.51, 12.73, 5.8], [3.84, 6.57, 0.55], [1.73, 10.23, 9.72], [5.81, 11.59, 10.53], [5.33, 9.04, 3.67], [9.57, 8.4, 0.13], [4.94, 0.53, 8.13], [2.88, 13.88, 11.51], [2.8, 3.97, 12.47]]}}, "density": {"method": "The volume that VASP's r²SCAN+rVV10 gave after the learned potential's quench.", "known_error": "It was about 4% under the measured density in 32 chalcogenide glasses and films.", "g_per_cm3": 2.93}, "thermal_conductivity": {"method": "Calculated by the harmonic theory of Allen and Feldman, in r²SCAN+rVV10 without spin, by our plane-wave PAW DFT code. That relaxed the cell's atoms again at its volume, to 0.003 eV/Å, and found its force constants by perturbation theory, at 300 eV and Γ. They were interpolated to 4×4×4 wavevectors. The long-ranged forces of the Born charges are left out in this cell, where the filled and empty levels at that k-point, which may be a defect's, lie within 0.5 eV, and the levels there are smeared by 0.05 eV. A mode's diffusivity sums its couplings to the others by the heat flux, and we gave that sum's delta function a Gaussian's standard deviation of 0.56 meV, which is four spacings of the lower half of the modes. The modes have Bose–Einstein statistics, and the structure is frozen at every temperature. Anharmonicity, the long free paths of sound waves, any electrons' heat and a film's interfaces are left out.", "known_error": "It usually reads low, and it failed its check on changes. For about 35 chalcogenide glasses and films at room temperature, it gave a median of about 0.75 of the measured value, and 0.6 to 1.15 for eight in ten. Most bulk selenides read about 0.7, as did Ge₂Sb₂Te₅, the best-measured film, while one laboratory's films and two Te-rich glasses mostly read high. It followed the changes among bulk Ge–Ga–Se glasses, but among like tellurides it did worse than assuming none. Other temperatures are unchecked, and many such glasses soften or crystallise below 600 K.", "at_300_k_w_per_m_k": 0.147, "along_x_y_and_z_at_300_k_w_per_m_k": [0.135, 0.146, 0.16], "by_temperature_w_per_m_k": {"100 K": 0.131, "150 K": 0.14, "200 K": 0.144, "250 K": 0.146, "300 K": 0.147, "400 K": 0.148, "500 K": 0.149, "600 K": 0.149}}, "run_times": ["r²SCAN+rVV10 relaxation, perturbation theory and Allen–Feldman sums in our DFT code (100 atoms): 629 s on 16 vCPUs (AMD EPYC)."]}